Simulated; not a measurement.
{"formula": "C8H8BrN3O2S", "space_group": "P-1", "property": "refractive index and optical absorption", "method": {"name": "r²SCAN+rVV10 by independent particles, moved to HSE06's gap, without excitons, local fields, phonons or spin–orbit coupling", "program": "dft", "known_error": "In our tests on three crystals of molecules or rare-gas atoms the refractive index was 6 to 9% too high, partly because their relaxed cells are denser than the measured ones."}, "notes": ["Local fields, which are strong in a molecule or a molecular ion, would lower the index most along its bonds, and can halve the birefringence, though they hardly changed a carbonate's.", "The onsets rest on HSE06's gap, which is too narrow in such crystals, and leave out excitons, which lower a real edge and so take back much of that error, or reverse it. In our two tests, that gap lay 0.3 and 0.4 eV above the measured edge of absorption.", "Coordinates of k are in the reciprocal axes of the conventional cell.", "The remaining notes are on the crystal's structure and ground state.", "In a crystal of molecules, the gap in r²SCAN+rVV10 was typically 35 to 45% narrower than by G₀W₀ in our tests."], "values": {"refractive_index_at_long_wavelengths": 1.83, "electronic_permittivity": 3.33, "refractive_index_at_589_nm": 1.88, "refractive_index_at_589_nm_by_polarisation": {"at 42° from a": 1.66, "at 48° from b": 1.92, "at 47° from b": 2.03}, "birefringence_at_long_wavelengths": 0.322, "birefringence_at_589_nm": 0.363, "abbe_number": 20, "onset_of_direct_absorption_at_1_per_μm_eV": 3.88, "onset_above_band_gap_eV": 0.03, "onset_of_direct_absorption_at_10_per_μm_eV": 3.96, "direct_absorption_at_589_nm_per_μm": 0, "efficiency_of_an_ideal_solar_cell_0.5_μm_thick_by_direct_absorption_percent": 0.1}, "structure": {"cell": {"a": 4.331, "b": 8.576, "c": 14.301, "alpha": 100.82, "beta": 91.37, "gamma": 103.8}, "sites": [["C", "2i", 0.0112, 0.0121, 0.2118], ["C", "2i", 0.0079, 0.8214, 0.7406], ["C", "2i", 0.011, 0.3061, 0.8867], ["C", "2i", 0.1629, 0.755, 0.2005], ["C", "2i", 0.1795, 0.9139, 0.2499], ["C", "2i", 0.1606, 0.0505, 0.8768], ["C", "2i", 0.1682, 0.2067, 0.9253], ["C", "2i", 0.3825, 0.5369, 0.3854], ["H", "2i", 0.0087, 0.3944, 0.4423], ["H", "2i", 0.0189, 0.4291, 0.9242], ["H", "2i", 0.2975, 0.6807, 0.2291], ["H", "2i", 0.2876, 0.9733, 0.9054], ["H", "2i", 0.3162, 0.184, 0.3707], ["H", "2i", 0.2189, 0.3663, 0.6721], ["H", "2i", 0.3924, 0.8855, 0.3645], ["H", "2i", 0.353, 0.5771, 0.7112], ["O", "2i", 0.1898, 0.7497, 0.7717], ["O", "2i", 0.3602, 0.9749, 0.3333], ["N", "2i", 0.1686, 0.3978, 0.3906], ["N", "2i", 0.1913, 0.2494, 0.3394], ["N", "2i", 0.3961, 0.4687, 0.6769], ["S", "2i", 0.3506, 0.7154, 0.4564], ["Br", "2i", 0.3986, 0.2845, 0.0463]], "relaxed_in": "r²SCAN+rVV10", "starting_structure": "a measured one from the Crystallography Open Database"}, "ground_state": {"method": "r²SCAN+rVV10", "program": "dft", "energy_above_hull_meV_per_atom": 258, "magnetic_order": "none"}, "notes_on_the_results": {"notes": ["Every transition is moved up by 0.78 eV, which makes the least direct gap 3.87 eV, as in HSE06. That is also its band gap, to within 0.02 eV.", "The transition across r²SCAN+rVV10's least direct gap, at the zone-boundary point k = (0.5, 0, 0), is forbidden or nearly so: its Kane energy 2|p|²/m is under 0.01 eV. The first transition at that point whose mean Kane energy is 1 eV or more lies 1.61 eV higher. But absorption is strong just above that gap, so the transition across the least direct gap doesn't describe the edge.", "Some polarisation reaches 1 per μm at 3.87 eV, and at 4.55 eV all of them do, a spread of 0.68 eV. The first polarisation lies at 25° from b and the last at 21° from a, 68° apart.", "Up to 11 eV, the mean ε₂, smoothed by 0.1 eV, has peaks of 1.4 at 4.1 eV, 6.7 at 5.5 eV, 3.4 at 6.5 eV and 4.4 at 9.5 eV.", "The remaining notes are on the crystal's structure and ground state.", "Its volume ends 5% smaller than in the measured structure from which it began. The calculation leaves out thermal and zero-point expansion."]}, "run_times": {"this_property": ["HSE06 single point with band energies (46 atoms, 18 k-points, bands at 6 k-points): 25 s on 32 vCPUs (AMD EPYC).", "r²SCAN+rVV10 single point with independent-particle optics (46 atoms, 42 k-points, 198 bands, k·p interpolation between the k-points): 42 s on 16 vCPUs (AMD EPYC).", "r²SCAN+rVV10 single point with independent-particle optics (46 atoms, 42 k-points, 1 k-point for the optics, 67 empty bands): 25 s on 16 vCPUs (AMD EPYC).", "Together these used 31 vCPU-minutes."]}}